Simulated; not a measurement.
{"subject": "Segregation of Cu in place of Co to the Σ9 (221)[1-10] symmetric tilt boundary of CoSi2 (fluorite)", "series": ["Guests in place of Co at the Σ9 (221)[1-10] symmetric tilt boundary of CoSi2 (fluorite), in which the guest changes", "Cu in place of Co at the grain boundaries of CoSi2 (fluorite), in which the boundary changes"], "method": "Plane-wave PAW r²SCAN, at a cutoff of 510 eV, with no spin–orbit coupling, zero-point energy or entropy. The periodic cell has 252 sites and one guest for every 1.27 nm² of the boundary, 11.3 Å from its images. Its size is fixed, and its second boundary, whose atoms are held, is 12.5 Å away. The learned potential PET-MAD proposed forms at the boundary from 35 starts. r²SCAN relaxed 4 of those forms, mostly the likeliest to be lowest. The perfect crystal, in a cell of 96 sites, was searched likewise. Throughout, the perfect crystal included, the guest replaces one Co atom. It may prefer another sort of site, which isn't compared here. A guest beside a vacancy wasn't tried, and a large one may lie lower there. Relaxations ran to 0.015 eV/Å, looser than the program's default, on 4 k-points with a Gaussian smearing of 0.25 eV. Each energy is a single point on 20 k-points, at a smearing of 0.15 eV, with a search for lower electronic states, extrapolated to no smearing. In those the program solves a few k-points and interpolates to the rest, which isn't its default, and the search's trials take a coarser mesh. The other cells' meshes are about as dense. The other methods are such single points on r²SCAN's lowest structures, scaled to their own volume of CoSi2: PBEsol (390 eV, lengths × 0.9993) and RPBE (390 eV, lengths × 1.0144). Neighbours are an element's atoms up to 1.25 times as far as its nearest. A segregation energy is a form's energy less that of the guest's lowest form in the perfect crystal, so a negative one means that the boundary binds it. Whether the guest would dissolve or precipitate isn't tested.", "known_errors": "In our tests on 6 cases in conducting compounds, twice the area moved the lowest segregation energy by 0.03 eV on average (3% of the mean size, and at most 0.05 eV), and the change in the work of separation by 0.02 eV on average (2% of the mean size, and at most 0.03 eV). Harder searches on other potentials found a form over 0.05 eV lower, in the bulk or at the boundary, in 1 of 20 random cases, and on the faces in 1 of 20. The wider cells were of NiAl, RuAl and TiN, the searches were in those, ZrN and TaN, and neither had a silicide or an antisite. ", "lab_check": "Too few measurements could be compared to pass or fail our segregation energies in conducting compounds. Against the only one, a loosely measured free energy in NiAl, r²SCAN bound the guest too strongly, by 438% of the measured size.", "clean_boundary": {"method": "r²SCAN", "crystal": "fluorite", "sigma": 9, "disorientation_deg": 38.94, "energy_J_m2": 0.974, "excess_volume_A": 0.09, "work_of_separation_J_m2": 2.75, "roomiest_hole_radius_A": 2.41, "roomiest_hole_radius_in_the_bulk_A": 2.3, "repeat_in_coincidence_cells": 1, "found_by": "A search of 718 trials on interatomic potentials, ranked by the learned PET-MAD, varied the grains' slide, the boundary's number of atoms and its repeat, at the crystal's composition. r²SCAN relaxed the lowest candidates, and this is the lowest of those that ended soundly, or the simplest that ties with it. Another form lies within 3% of its energy."}, "in_the_perfect_crystal": [{"form": "in place of Co", "r²SCAN": {"site_without_the_guest": {"neighbours": "8 Si at a mean 2.30 Å", "Voronoi_volume_A3": 10.6}, "guest_to_neighbours_A": {"Si": [2.37, 2.37, 2.37, 2.37, 2.37, 2.37, 2.38, 2.38]}, "guest_Voronoi_volume_A3": 11.6, "largest_move_of_the_host_A": 0.08, "guest_Bader_charge_e": -0.86}}], "at_the_boundary": [{"form": "in place of Co, 0.6 Å from the plane", "such_places_per_nm2": 4.72, "r²SCAN": {"site_without_the_guest": {"neighbours": "7 Si at a mean 2.25 Å and 1 Co at a mean 2.78 Å", "Voronoi_volume_A3": 10.7}, "guest_to_neighbours_A": {"Si": [2.22, 2.31, 2.33, 2.33, 2.39, 2.42, 2.42], "Co": [2.72]}, "guest_Voronoi_volume_A3": 11.9, "largest_move_of_the_host_A": 0.17, "guest_Bader_charge_e": -0.82, "segregation_energy_eV": -0.05}}, {"form": "in place of Co, 2.1 Å from the plane (the roomiest site)", "such_places_per_nm2": 4.72, "r²SCAN": {"site_without_the_guest": {"neighbours": "7 Si at a mean 2.33 Å and 1 Co at a mean 2.78 Å", "Voronoi_volume_A3": 12.0}, "guest_to_neighbours_A": {"Si": [2.33, 2.33, 2.33, 2.44, 2.45, 2.45, 2.56], "Co": [2.7]}, "guest_Voronoi_volume_A3": 12.9, "largest_move_of_the_host_A": 0.1, "guest_Bader_charge_e": -0.49, "segregation_energy_eV": -0.01}}, {"form": "in place of Co, 1.4 Å from the plane", "such_places_per_nm2": 4.72, "r²SCAN": {"site_without_the_guest": {"neighbours": "8 Si at a mean 2.31 Å", "Voronoi_volume_A3": 10.7}, "guest_to_neighbours_A": {"Si": [2.29, 2.29, 2.29, 2.37, 2.37, 2.42, 2.47, 2.59]}, "guest_Voronoi_volume_A3": 11.9, "largest_move_of_the_host_A": 0.15, "guest_Bader_charge_e": -0.82, "segregation_energy_eV": 0.09}}, {"form": "in place of Co, 3.1 Å from the plane (the tightest site)", "such_places_per_nm2": 4.72, "r²SCAN": {"site_without_the_guest": {"neighbours": "8 Si at a mean 2.30 Å", "Voronoi_volume_A3": 10.5}, "guest_to_neighbours_A": {"Si": [2.26, 2.35, 2.35, 2.37, 2.4, 2.4, 2.44, 2.45]}, "guest_Voronoi_volume_A3": 11.7, "largest_move_of_the_host_A": 0.16, "guest_Bader_charge_e": -0.78, "segregation_energy_eV": 0.22}}], "lowest_form": {"segregation_energy_eV": {"r²SCAN": -0.05, "PBEsol": -0.07, "RPBE": -0.07}, "agreement": "In PBEsol and RPBE the boundary binds the guest. In r²SCAN the value is within 0.05 eV of zero. They span 0.02 eV, or 29% of the largest."}, "cohesion": {"method": "The cell is parted at the weakest cut that was found for the clean boundary (others may be as weak) by 13 Å of vacuum, with a dipole correction, and relaxed. The change in the work of separation is the guest's energy on the faces less that in its lowest form at the boundary (Rice and Wang's measure), so a positive one strengthens it and a negative one embrittles it. This is ideal brittle parting, with no plasticity, and it matters only as far as the guest gathers there. r²SCAN relaxed 3 of the potential's forms on the faces.", "lab_check": "Too few measurements could be compared to pass or fail our changes to cohesion in conducting compounds. r²SCAN had the right sign for 0 of 2 guests that mechanical tests find to strengthen NiAl's boundaries, or for 2 of 2 with the guest left where the cut finds it. No other compound was checked.", "with_the_guest_in_its_lowest_form_on_or_just_under_either_face": {"form": "in place of Co, 0.2 Å beneath the outermost plane of a face that ends in Co and Si", "r²SCAN": {"site_without_the_guest": {"neighbours": "6 Si at a mean 2.29 Å"}, "guest_to_neighbours_A": {"Si": [2.39, 2.39, 2.42, 2.42, 2.43, 2.46]}, "largest_move_of_the_host_A": 0.14, "guest_Bader_charge_e": -0.38, "change_in_work_function_eV": -0.03, "segregation_energy_eV": -0.71}, "change_in_work_of_separation_eV_per_guest": {"r²SCAN": -0.66, "PBEsol": -0.66, "RPBE": -0.67}, "at_this_coverage": {"r²SCAN": {"J_m2": -0.08, "percent_of_the_clean_work": -3.0}}, "agreement": "The methods agree on the sign. In r²SCAN, PBEsol and RPBE it lowers the work of separation of the boundary. They span 0.01 eV, or 1% of the largest."}, "with_the_guest_left_where_that_cut_finds_it": "the same form"}, "structure": {"about": "The lowest form at the boundary, relaxed in r²SCAN, in Å, from the guest outwards. The boundary is normal to z.", "cell": [[11.276, 0.0, 0.0], [0.0, 11.276, 0.0], [0.0, 0.0, 24.979]], "atoms": "Cu 0.00 0.00 0.00; Si 0.00 1.50 1.64; Si 0.00 -1.82 -1.42; Si -2.01 -1.15 0.30; Si 2.01 -1.15 0.30; Si 0.00 0.69 -2.28; Si -1.92 1.45 -0.29; Si 1.92 1.45 -0.29; Co 0.00 -0.52 2.67; Si -1.86 -1.79 2.53; Si 1.87 -1.79 2.53; Co -1.88 -3.01 -0.89; Co 1.88 -3.01 -0.89; Co -1.88 2.63 1.83; Co 1.86 1.93 -2.57; Co -1.86 1.93 -2.57; Co 1.88 2.63 1.83; Co 0.00 -1.18 -3.57; Co 3.77 0.11 -0.11; Co -3.77 0.11 -0.11; Si -1.89 0.75 3.23; Si 1.89 0.75 3.23; Si 0.00 -4.17 -0.59; Si -3.77 1.49 1.57; Si 3.78 1.49 1.57; Si -1.89 -2.41 -3.14; Si 1.89 -2.41 -3.14; Si -3.77 -1.78 -1.40; Si 3.77 -1.78 -1.40; Si 1.88 0.08 -4.01; Si -1.89 0.08 -4.01; Si 3.77 0.70 -2.26; Si 0.00 3.22 -3.07; Si -3.77 0.70 -2.26; Si 1.88 3.83 -1.50; Si -1.88 3.83 -1.50; Si 0.00 3.88 2.37; Co -3.76 -0.55 2.59; Co 3.76 -0.55 2.60; Si 0.00 -2.42 4.10; Si -1.87 -4.19 1.31; Si 1.88 -4.19 1.31; Si 0.00 0.08 4.94; Si -1.87 4.58 0.73; Si 1.89 4.58 0.73; Co 3.76 -1.18 -3.59; Co -3.76 -1.18 -3.58; Co 0.00 5.08 -1.62; Co -1.88 -3.68 3.61; Co 1.88 -3.68 3.61; Si -1.88 3.23 4.11; Si 1.88 3.23 4.11; Si -3.76 -4.16 -0.59; Co 0.01 -5.53 1.10; Si 3.76 -4.16 -0.59; Si 1.88 -4.90 -2.23; Si -1.88 -4.90 -2.23; Si -5.64 -1.08 0.25; Si 0.00 -3.06 -4.90; Si 1.87 2.56 -4.84; Si -1.88 2.56 -4.84; Si -0.01 -0.55 -5.77; Si 3.75 3.21 -3.07; Si -3.75 3.21 -3.07; Si 5.64 1.44 -0.32; Co 1.88 1.33 5.39; Co -1.89 1.33 5.39; Si -3.75 3.88 2.37; Si 3.76 3.88 2.37; Si 0.00 -4.93 3.25; Si -3.76 -2.42 4.07; Si 3.76 -2.42 4.07; Si 3.76 0.07 4.91; Si -3.76 0.07 4.91; Co 0.00 4.46 4.57; Si -5.64 -1.81 2.49; Si 0.00 2.58 5.89; Co 1.88 -4.33 -4.40; Co -1.88 -4.33 -4.40; Co -5.64 -3.01 -0.87; Co -5.63 2.65 1.87; Co -0.01 3.82 -5.26; Co 5.64 1.95 -2.62; Co 3.75 5.08 -1.61; Co -3.76 5.08 -1.61; Co 0.00 -1.80 6.28; Si -5.64 0.75 3.22; Co 1.87 0.71 -6.23; Co -1.89 0.71 -6.23; Co -3.75 -5.52 1.09; Co 3.76 -5.52 1.09; Si 0.00 -5.57 -3.92; Si 1.88 -3.07 5.86; Si -1.88 -3.07 5.86; Si 5.64 -2.42 -3.13; Si 3.76 -3.07 -4.90; Si -3.76 -3.07 -4.90; Si 3.75 -0.54 -5.78; Si 5.64 0.09 -4.01; Si -3.77 -0.54 -5.78; Si -0.01 1.98 -6.64; Si 5.64 3.82 -1.50; Si -3.75 -4.93 3.25; Si 3.76 -4.93 3.25; Si 1.88 -0.55 6.72; Si -1.89 -0.55 6.72; Si -5.63 -4.20 1.30; Si -5.63 4.57 0.74; Co -3.76 4.47 4.57; Co 3.76 4.47 4.57; Si 3.76 2.58 5.89; Si -3.77 2.58 5.89; Co 3.75 3.82 -5.26; Co -0.01 -2.41 -7.11; Co -3.76 3.82 -5.26; Co 3.76 -1.80 6.26; Co -3.76 -1.80 6.26; Co -5.64 -3.68 3.61; Si -5.64 3.24 4.12; Si -1.88 -5.55 5.00; Si 1.88 -5.55 5.00; Si 3.76 -5.58 -3.92; Si -3.76 -5.58 -3.92; Si 1.87 -3.67 -6.61; Si -1.89 -3.67 -6.61; Si 5.64 -4.90 -2.23; Si 5.63 2.56 -4.86; Si 3.75 1.98 -6.64; Si 1.87 5.08 -5.73; Si -3.76 1.98 -6.64; Si -1.88 5.08 -5.73; Si 1.87 -1.16 -7.58; Si -1.89 -1.16 -7.58; Co 5.64 1.32 5.38; Si 1.87 1.97 7.60; Si -1.89 1.97 7.60; Co 5.63 -4.33 -4.39; Co 3.75 -2.41 -7.11; Co -3.77 -2.41 -7.11; Co 5.63 0.71 -6.23; Si 0.00 5.10 6.76; Si -0.01 -3.66 7.64; Si -0.01 -1.18 8.49; Si 5.64 -3.07 5.85; Si -0.01 4.45 -7.49; Si 1.87 1.32 -8.42; Co -0.01 3.23 8.11; Si -1.89 1.32 -8.42; Si 5.63 -0.55 6.72; Co 1.87 -4.93 7.23; Co -1.88 -4.93 7.23; Co 1.87 0.08 8.92; Co -1.89 0.08 8.92; Co -0.01 2.59 -8.88; Si 3.75 -3.66 7.63; Si -3.76 -3.66 7.63; Si 3.75 5.10 6.77; Si -3.76 5.10 6.77; Si 3.75 -1.18 8.49; Si 5.64 -5.55 5.00; Si -3.77 -1.18 8.49; Si -0.01 -4.32 -8.38; Si 5.63 -3.67 -6.61; Si -0.01 -1.84 -9.28; Si -0.01 1.32 9.37; Si 3.75 4.45 -7.49; Si -3.77 4.45 -7.49; Si 5.63 5.07 -5.72; Co 3.75 3.23 8.11; Co -3.77 3.23 8.11; Si 5.63 -1.16 -7.58; Si 5.63 1.97 7.60; Co 1.87 -5.56 -7.92; Si 1.87 4.48 8.58; Co -1.89 -5.56 -7.92; Si -1.89 4.48 8.58; Co 3.75 2.59 -8.88; Co -3.77 2.59 -8.88; Si -0.01 0.72 -10.00; Co 1.87 -0.54 -9.89; Co -1.89 -0.54 -9.89; Si 3.75 -4.33 -8.38; Si -3.77 -4.33 -8.38; Si 3.75 -1.84 -9.28; Si 1.87 3.84 -9.24; Si -3.77 -1.84 -9.28; Si 3.75 1.32 9.37; Si -1.89 3.84 -9.24; Si -3.77 1.32 9.37; Si 5.63 1.33 -8.42; Co -0.01 -3.05 9.88; Co 5.63 -4.92 7.22; Si 1.87 -4.31 9.42; Si -1.89 -4.31 9.42; Co 5.63 0.08 8.92; Si 1.87 -1.80 10.24; Si -1.89 -1.80 10.24; Si 3.75 0.72 -10.00; Si -3.77 0.72 -10.00; Si -0.01 3.80 10.27; Co 3.75 -3.05 9.88; Co -3.77 -3.05 9.88; Co 5.63 -5.56 -7.92; Si 5.63 4.48 8.58; Co -0.01 -3.73 -10.64; Si 1.87 0.68 11.11; Si -1.89 0.68 11.11; Si 1.87 -2.58 -10.92; Si -1.89 -2.58 -10.92; Co 5.63 -0.54 -9.89; Si 1.87 -4.96 -10.11; Si -1.89 -4.96 -10.11; Si 5.63 3.84 -9.24; Si 3.75 3.80 10.27; Si -3.77 3.80 10.27; Si -0.01 3.11 -11.17; Si 5.63 -4.31 9.41; Co -0.01 1.91 11.64; Si 5.63 -1.80 10.24; Co 3.75 -3.73 -10.64; Co -3.77 -3.73 -10.64; Si -0.01 -4.92 11.00; Co 1.87 5.10 10.88; Co -1.89 5.10 10.89; Si 3.75 3.11 -11.17; Si -3.77 3.11 -11.17; Si -0.01 -0.02 -12.23; Co 1.87 4.44 -11.39; Co 3.75 1.91 11.64; Co -1.89 4.44 -11.39; Co -3.77 1.91 11.64; Si -0.01 -2.53 12.17; Si 1.87 3.06 11.91; Si -1.89 3.06 11.91; Si 5.63 0.68 11.11; Si 5.63 -2.58 -10.92; Co 1.87 -1.20 12.39; Co -1.89 -1.20 12.39; Si 5.63 -4.96 -10.11; Si 3.75 -4.92 11.00; Si -3.77 -4.92 11.00; Si 3.75 -0.02 -12.23; Si -3.77 -0.02 -12.23; Si 3.75 -2.53 12.17; Si -3.77 -2.53 12.17; Si -0.01 5.61 -11.75; Co 5.63 5.10 10.89; Co 5.63 4.44 -11.39; Si 5.63 3.06 11.91; Si 3.75 5.61 -11.75; Si -3.77 5.61 -11.75; Co 5.63 -1.20 12.39"}, "run_times": ["relaxations with the learned potential PET-MAD, which propose the guest's sites, 3 runs (96 to 252 atoms): 48 to 427 s each on 16 vCPUs (AMD EPYC, Intel Xeon).", "r²SCAN relaxation, 2 runs (96 atoms): 69 to 70 s each on 8 vCPUs (AMD EPYC).", "r²SCAN single point, with a search for lower electronic states, in the DFT code, 2 runs (96 atoms): 477 to 494 s each on 8 vCPUs (AMD EPYC).", "PBEsol stresses of the perfect crystal, for its lattice, in the DFT code (3 atoms): 6 s on 16 vCPUs (AMD EPYC).", "PBEsol single point, with a search for lower electronic states, in the DFT code, 2 runs (96 atoms): 176 to 219 s each on 8 vCPUs (AMD EPYC).", "RPBE stresses of the perfect crystal, for its lattice, in the DFT code (3 atoms): 6 s on 16 vCPUs (AMD EPYC).", "RPBE single point, with a search for lower electronic states, in the DFT code, 2 runs (96 atoms): 163 to 227 s each on 8 vCPUs (AMD EPYC).", "r²SCAN relaxation (252 atoms): 13 s on one H200.", "r²SCAN relaxation, 10 runs (252 atoms): 201 to 696 s each on 16 vCPUs (AMD EPYC, Intel Xeon, Intel Xeon 6975P-C).", "r²SCAN single point, with a search for lower electronic states, in the DFT code, 2 runs (252 atoms): 66 to 96 s each on one H200.", "r²SCAN single point, with a search for lower electronic states, in the DFT code, 4 runs (252 atoms): 741 to 864 s each on 32 vCPUs (AMD EPYC).", "PBEsol single point, with a search for lower electronic states, in the DFT code, in which at least one calculation stopped for want of memory: 508 s on 16 vCPUs (Intel Xeon).", "PBEsol single point, with a search for lower electronic states, in the DFT code (252 atoms): 407 s on 32 vCPUs (AMD EPYC).", "PBEsol single point, with a search for lower electronic states, in the DFT code, 2 runs (252 atoms): 31 to 41 s each on one H200.", "RPBE single point, with a search for lower electronic states, in the DFT code, in which at least one calculation stopped for want of memory: 218 s on 16 vCPUs (Intel Xeon).", "RPBE single point, with a search for lower electronic states, in the DFT code (252 atoms): 548 s on 32 vCPUs (AMD EPYC).", "RPBE single point, with a search for lower electronic states, in the DFT code, 2 runs (252 atoms): 40 to 48 s each on one H200.", "r²SCAN single point, with a search for lower electronic states, in the DFT code, in which at least one calculation stopped for want of memory: 145 s on 32 vCPUs (AMD EPYC).", "r²SCAN single point, with a search for lower electronic states, in the DFT code (252 atoms): 109 s on one H100.", "PBEsol single point, with a search for lower electronic states, in the DFT code (252 atoms): 46 s on one H100.", "RPBE single point, with a search for lower electronic states, in the DFT code (252 atoms): 54 s on one H100."]}